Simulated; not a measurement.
{"formula": "Pt7InP2", "space_group": "I4/mmm", "property": "orbital make-up of the electronic states", "method": {"name": "r²SCAN, with Löwdin's projections of the states", "program": "our DFT code", "known_error": "In our tests on 61 crystals, our DFT code and VASP agreed within 0.05 eV on a centre and 1 point on a share nine times in ten, but another choice of orbitals often changes a share by 10 to 60% of itself, and typically moves a centre by 0.1 eV, or by 0.3 for an early metal's d and 0.7 for a metal's p."}, "notes": ["Our DFT code projects the states on free atoms' orbitals, made orthogonal by Löwdin's method, and our own script averages over energy, so counts and shares are approximate.", "A shell's centre is the mean energy of the middle 80% of its filled states, over all its element's atoms, and its marks are the means around their 10% and 90% points. Its count includes its share of the bonds, so a formally empty shell has one too.", "Energies are from the Fermi level, and states are counted down to −12 eV, or −17 for In 5s, In 5p and P 3p. A shell may have gaps between its marks, so its centre is a mean and needn't be a level. Weight in a distant band can pull a mark far out, and the centre too.", "Densities of states are of both spins, and are converged to about 5%, except beside narrow peaks and in dips. Those at the Fermi level are averaged over about 0.1 eV, so beside a steep edge they take in its tail.", "The rest of the states lies in shells that aren't named, such as most elements' outer s, or in no orbital, as between the atoms. Most metals' empty p shells aren't projected on, so their neighbours' counts and shares take in part of that weight.", "These states are calculated without spin–orbit coupling, which would split In 5p and Pt 5d."], "values": {"filled_shells": {"Pt 5d": {"electrons_per_atom": 8.9, "centre_eV": -3.92, "lower_mark_eV": -6.7, "upper_mark_eV": -1.7}, "In 5s": {"electrons_per_atom": 1.1, "centre_eV": -7.0, "lower_mark_eV": -9.4, "upper_mark_eV": -1.3}, "In 5p": {"electrons_per_atom": 2.2, "centre_eV": -4.87, "lower_mark_eV": -8.0, "upper_mark_eV": -1.5}, "P 3p": {"electrons_per_atom": 3.5, "centre_eV": -6.68, "lower_mark_eV": -8.7, "upper_mark_eV": -1.9}}, "states_at_the_fermi_level_per_eV_per_atom": 0.24, "mean_states_per_eV_per_atom_in_ranges_from_the_fermi_level": {"−1.5 to 0 eV": 0.43, "−0.3 to 0 eV": 0.25, "0 to 0.3 eV": 0.31, "0 to 1.5 eV": 0.44}, "shares_at_the_fermi_level_percent": {"Pt 5d": 58, "P 3p": 17, "In 5p": 5, "In 5s": 3, "the rest": 17}, "states_at_the_fermi_level_per_eV_per_atom_of_its_element": {"Pt 5d": 0.2, "In 5s": 0.073, "In 5p": 0.13, "P 3p": 0.2}}, "structure": {"cell": {"a": 3.954, "c": 20.078}, "sites": [["Pt", "2a", 0, 0, 0], ["Pt", "4d", 0, 0.5, 0.25], ["Pt", "8g", 0, 0.5, 0.1058], ["In", "2b", 0, 0, 0.5], ["P", "4e", 0, 0, 0.1731]], "relaxed_in": "r²SCAN", "starting_structure": "a calculated one from the Alexandria database"}, "ground_state": {"method": "r²SCAN", "program": "our DFT code", "energy_above_hull_meV_per_atom": 59, "magnetic_order": "none"}, "notes_on_the_results": {"notes": ["Within 1.5 eV of the Fermi level the density of states, per eV and atom and averaged over about 0.1 eV, is highest (0.63) at the lower end of that range. Within 1.5 eV of the Fermi level it is lowest (0.24) at −0.10 eV."]}, "run_times": {"this_property": ["Our DFT code, r²SCAN single point with density of states (10 atoms, 9×9×9 k-mesh, 17×17×17 k-mesh for the density of states): 26 s on 16 vCPUs (AMD EPYC)."]}}